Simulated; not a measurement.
{"formula": "AmI2", "space_group": "P2_1/c", "property": "phonon spectrum", "method": {"name": "harmonic phonons by finite displacements in r²SCAN+rVV10", "program": "The DFT code for the forces and phonopy 4.13 for the interpolation, with our own scripts for the force constants and sums", "known_error": "In our tests of r²SCAN on magnetic insulators, mostly with a U, the highest optical frequency at Γ, without any longitudinal shift, was typically 1% from the measured one and at worst 35% (17 crystals), and the entropy, which lacks the spins' part, up to 22% too low (4)."}, "notes": ["The force constants are from frozen waves at 8 distinct wavevectors, on a superlattice that is at least 14 Å across.", "The LO–TO splitting is from Born charges and ε∞ found by perturbation theory with PBEsol+U, on the crystal as relaxed in PBEsol+U, with a U of 4 eV on Am, so the longitudinal modes and the highest frequency are less sure than the rest.", "The optical frequencies at Γ are without the shift of the longitudinal modes.", "The sums over the modes are given whether or not the crystal survives to each temperature, and leave out anharmonicity, thermal expansion and the spins' part.", "An instability between the calculated wavevectors could be missed, as could a weak one to a uniform strain.", "The Debye temperature is that of a Debye spectrum with the same mean frequency, and can lie far from the usual one, which rests on the sound waves.", "The dispersion's lines are in the reciprocal axes of the conventional cell, and run from Γ up to the wave that doubles the primitive cell. A point with * is interpolated, which is least sure for the lowest branches, and can make a real mode imaginary. At ζ = 0 the longitudinal modes have their shift for that direction.", "Wavevectors q are in the reciprocal axes of the conventional cell.", "The vibrations are calculated without spin–orbit coupling, which can shift them with such heavy atoms.", "We haven't tested the vibrations of any compound of Np, Pu, Am or Cm against measurement.", "The remaining notes are on the crystal's structure and ground state.", "Nearly all the compounds of Am from which the hull is built are copies of like elements' compounds, so a missing competing phase is likelier than usual.", "In our tests against measurement, r²SCAN bound trivalent americium too weakly, by about 0.8 eV for each Am atom, and tetravalent by 0.4. So it can make americium divalent where it really isn't.", "r²SCAN puts the filled 5f levels of americium too high and the empty ones too low, so the real gap may be much wider than r²SCAN's, as it was by 1.5 to 2 eV in our tests of three dioxides.", "The ground state's two gaps alone don't show whether spin–orbit coupling has inverted the bands.", "With spin–orbit coupling a gap in r²SCAN+rVV10 is usually too narrow, unless the bands are inverted, so it needn't be nearer the real one than the gap without.", "r²SCAN+rVV10 can choose the wrong magnetic order, or give one to a crystal that really has none."], "caution": "The crystal's structure or ground state is in some doubt; see the notes after the results.", "structure": {"cell": {"a": 7.389, "b": 8.207, "c": 7.779, "beta": 97.52}, "sites": [["Am", "4e", 0.2069, 0.0558, 0.3082], ["I", "4e", 0.0865, 0.7241, 0.5025], ["I", "4e", 0.3993, 0.1068, 0.717]], "relaxed_in": "r²SCAN+rVV10", "starting_structure": "a measured one from the Crystallography Open Database"}, "values": {"has_imaginary_modes": false, "highest_frequency_cm-1": 122, "optical_frequencies_at_gamma_cm-1": [35, 36, 38, 41, 42, 44, 46, 47, 53, 57, 63, 64, 67, 68, 70, 72, 74, 75, 81, 81, 82, 84, 84, 87, 91, 102, 102, 104, 109, 109, 109, 114, 117], "highest_longitudinal_frequency_at_gamma_cm-1": 122, "frequencies_at_zone_boundary_cm-1": {"q = (1/2, 1/2, 1/2)": [20, 20, 32, 32, 35, 35, 36, 36, 42, 42, 46, 46, 63, 63, 66, 66, 70, 70, 78, 78, 85, 85, 86, 86, 89, 89, 93, 93, 98, 98, 103, 103, 109, 109, 112, 112], "q = (1/2, 0, 0)": [21, 27, 27, 28, 34, 35, 36, 37, 42, 48, 49, 53, 57, 60, 63, 64, 66, 66, 72, 74, 75, 76, 84, 85, 89, 90, 91, 95, 98, 101, 104, 108, 109, 115, 118, 118], "q = (0, 0, 1/2)": [25, 25, 27, 27, 35, 35, 38, 38, 46, 46, 51, 51, 61, 61, 66, 66, 70, 70, 76, 76, 80, 80, 82, 82, 90, 90, 94, 94, 103, 103, 106, 106, 108, 108, 112, 112], "q = (0, 1/2, 0)": [25, 25, 28, 28, 39, 39, 42, 42, 46, 46, 49, 49, 54, 54, 59, 59, 70, 70, 72, 72, 78, 78, 81, 81, 86, 86, 93, 93, 102, 102, 109, 109, 114, 114, 116, 116], "q = (1/2, 0, 1/2)": [26, 26, 30, 30, 35, 35, 39, 39, 46, 46, 48, 48, 57, 57, 64, 64, 73, 73, 76, 76, 81, 81, 85, 85, 88, 88, 93, 93, 99, 99, 104, 104, 110, 110, 115, 115], "q = (0, 1/2, 1/2)": [26, 26, 36, 36, 37, 37, 38, 38, 44, 44, 48, 48, 60, 60, 65, 65, 68, 68, 71, 71, 81, 81, 86, 86, 92, 92, 93, 93, 100, 100, 105, 105, 110, 110, 112, 112], "q = (1/2, 1/2, 0)": [27, 27, 30, 30, 33, 33, 39, 39, 42, 42, 52, 52, 60, 60, 65, 65, 68, 68, 70, 70, 76, 76, 84, 84, 90, 90, 94, 94, 102, 102, 104, 104, 109, 109, 118, 118]}, "dispersion_cm-1": {"(ζ, 0, 0)": {"ζ = 0": [0, 0, 0, 35, 36, 38, 41, 42, 44, 46, 49, 53, 57, 63, 67, 67, 68, 72, 73, 74, 75, 81, 81, 83, 84, 84, 87, 96, 102, 102, 104, 109, 109, 114, 117, 121], "ζ = 1/4*": [12, 17, 21, 32, 35, 38, 38, 40, 42, 47, 49, 51, 58, 63, 65, 67, 68, 68, 73, 74, 75, 76, 82, 83, 87, 88, 89, 96, 100, 102, 104, 108, 109, 115, 117, 120], "ζ = 1/2": [21, 27, 27, 28, 34, 35, 36, 37, 42, 48, 49, 53, 57, 60, 63, 64, 66, 66, 72, 74, 75, 76, 84, 85, 89, 90, 91, 95, 98, 101, 104, 108, 109, 115, 118, 118]}, "(0, ζ, 0)": {"ζ = 0": [0, 0, 0, 35, 36, 39, 41, 42, 44, 46, 47, 53, 57, 63, 64, 67, 68, 70, 73, 74, 75, 81, 81, 83, 84, 84, 90, 91, 102, 104, 109, 109, 109, 113, 117, 122], "ζ = 1/4*": [13, 15, 26, 33, 36, 38, 41, 43, 44, 45, 46, 53, 55, 60, 62, 67, 68, 72, 72, 75, 76, 76, 80, 81, 85, 87, 90, 94, 102, 104, 108, 109, 111, 113, 116, 120], "ζ = 1/2": [25, 25, 28, 28, 39, 39, 42, 42, 46, 46, 49, 49, 54, 54, 59, 59, 70, 70, 72, 72, 78, 78, 81, 81, 86, 86, 93, 93, 102, 102, 109, 109, 114, 114, 116, 116]}, "(0, 0, ζ)": {"ζ = 0": [0, 0, 0, 35, 36, 38, 41, 42, 44, 46, 48, 53, 57, 63, 64, 67, 68, 72, 72, 74, 75, 81, 81, 83, 84, 87, 91, 102, 102, 103, 104, 109, 109, 111, 114, 117], "ζ = 1/4*": [13, 14, 22, 33, 36, 39, 39, 40, 41, 46, 51, 51, 60, 62, 65, 66, 72, 72, 73, 73, 75, 80, 81, 84, 86, 87, 91, 100, 102, 104, 105, 107, 108, 111, 112, 115], "ζ = 1/2": [25, 25, 27, 27, 35, 35, 38, 38, 46, 46, 51, 51, 61, 61, 66, 66, 70, 70, 76, 76, 80, 80, 82, 82, 90, 90, 94, 94, 103, 103, 106, 106, 108, 108, 112, 112]}}, "density_of_states": {"bin_width_cm-1": 10, "percent_of_modes": [0, 2, 6, 13, 11, 5, 10, 12, 12, 8, 13, 8, 0]}, "mean_frequency_cm-1": 70, "mean_frequency_by_element_cm-1": {"Am": 59, "I": 76}, "debye_temperature_of_the_mean_frequency_K": 135, "widest_gap_cm-1": 0, "zero_point_energy_meV_per_atom": 13.1, "vibrational_free_energy_meV_per_atom": {"50 K": 10, "100 K": -1, "200 K": -40, "298 K": -91, "600 K": -292, "1000 K": -619}, "vibrational_entropy_J_per_K_mol_atoms": {"50 K": 14.2, "100 K": 28.4, "200 K": 44.8, "298 K": 54.6, "600 K": 72.0, "1000 K": 84.7}, "isochoric_heat_capacity_J_per_K_mol_atoms": {"50 K": 17.7, "100 K": 22.7, "200 K": 24.3, "298 K": 24.7, "600 K": 24.9, "1000 K": 24.9}, "isochoric_specific_heat_at_298_K_J_per_g_K": 0.149, "mean_on_site_force_constant_N_per_m": {"Am": 60, "I": 49}, "rms_displacement_along_one_axis_at_298_K_Å": {"Am": 0.136, "I": 0.144}, "rms_displacement_along_one_axis_at_0_K_Å": {"Am": 0.039, "I": 0.046}, "rms_displacement_by_axis_at_298_K_Å": {"Am": {"a": 0.147, "b": 0.122, "c": 0.138}, "I": {"a": 0.15, "b": 0.139, "c": 0.147}}}, "ground_state": {"method": "r²SCAN+rVV10", "program": "dft", "energy_above_hull_meV_per_atom": 0, "magnetic_order": "ferromagnetic"}, "notes_on_the_results": {"notes": ["The zone's boundary is listed only where a wave doubles the cell. The softest mode there has 57% of its kinetic energy on Am and 43% on I. Am moves furthest.", "The spectrum has no gap wider than 6 cm⁻¹.", "The forces are those of its calculated ferromagnetic order at 0 K.", "The remaining notes are on the crystal's structure and ground state.", "Its volume ends 6% smaller than in the measured structure from which it began, which is beyond the usual error.", "The gap depends on the magnetic order: on the k-points of the final runs in r²SCAN+rVV10, an order with opposed spins at +4.2 meV per Am has a gap about 0.3 eV wider than the given order's."]}, "run_times": {"this_property": ["r²SCAN+rVV10 single point, 82 runs (spin-polarised): from 1.8 min (12 atoms, 64 k-points) to 15 min (24 atoms, 32 k-points) on 16 vCPUs (AMD EPYC), summing to 14 h.", "PBEsol+U single point (12 atoms, 3×3×3 k-mesh, spin-polarised): 29 s on 4 vCPUs (AMD EPYC).", "PBEsol+U relaxation, 2 runs (12 atoms, spin-polarised): 68 s (90 k-points, 2 steps) and 1.8 min (3×3×3 k-mesh, 9 steps) on 16 vCPUs (AMD EPYC).", "PBEsol+U single point with band energies, 3 runs (12 atoms, 90 k-points, spin-polarised): from 50 s (bands at 23 k-points) to 66 s (bands at 82 k-points) on 16 vCPUs (AMD EPYC), summing to 2.8 min.", "PBEsol+U DFPT permittivity and Born charges with their ground state (12 atoms, 36 k-points, 8×8×8 k-mesh for the field's response in a reduced basis, spin-polarised): 5.8 min on 32 vCPUs (AMD EPYC).", "phonopy, phonon spectrum and thermal properties from given force constants (12 atoms): 3 s on 4 vCPUs (AMD EPYC).", "phonopy, phonon density of states from given force constants (12 atoms): 2 s on 4 vCPUs (AMD EPYC).", "phonopy, phonon dispersion from given force constants (12 atoms): 2 s on 4 vCPUs (AMD EPYC).", "Together these used 224 vCPU-hours."]}}